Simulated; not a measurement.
{"formula": "YbHf2H7", "space_group": "I4mm", "property": "electric field gradients and quadrupole couplings", "method": {"name": "r²SCAN", "program": "dft", "known_error": "In our tests on 74 crystals, 83 quadrupole couplings of various elements lay typically 10% from the measured ones, and within 25% four times in five, though small ones can be far off."}, "notes": ["The gradients are for atoms at rest. Vzz is the tensor's principal value of largest size. A coupling is the size of eQVzz/h, for the isotope's tabulated quadrupole moment Q (Stone, IAEA, INDC(NDS)-0833, 2021). A site's number counts its element's sites in the structure's order.", "Spin–orbit coupling is left out, which can move the gradients at and beside Yb and Hf. In our tests it moved some heavy elements' by next to nothing, and Bi's in Bi₂Se₃ by over half.", "Our tests had no ²H.", "The remaining notes are on the crystal's structure and ground state.", "r²SCAN binds trivalent Yb too weakly, by about 0.6 eV for each Yb atom beyond its usual error, and divalent YbCl₂ by 0.4, in our tests against measurement. It also puts Yb's filled 4f levels too high, which narrows the gap of a compound of divalent Yb or closes it."], "caution": "Some of these results are doubtful; see the notes after them.", "structure": {"cell": {"a": 3.36, "c": 15.136}, "sites": [["Yb", "2a", 0, 0, 0], ["Hf", "2a", 0, 0, 0.3253], ["Hf", "2a", 0, 0, 0.6689], ["H", "2a", 0, 0, 0.5181], ["H", "4b", 0, 0.5, 0.1013], ["H", "4b", 0, 0.5, 0.2485], ["H", "4b", 0, 0.5, 0.4006]], "relaxed_in": "r²SCAN", "starting_structure": "a guess, made by putting other elements into another crystal's structure, and relaxing or resizing it with learned potentials"}, "values": {"sites": {"Yb": {"Vzz_1e21_V_per_m2": null}, "Hf1": {"Vzz_1e21_V_per_m2": 4.57, "asymmetry": 0.0, "isotope": "177Hf", "quadrupole_coupling_size_MHz": 372, "highest_NQR_line_MHz": 79.7}, "Hf2": {"Vzz_1e21_V_per_m2": 3.17, "asymmetry": 0.0, "isotope": "177Hf", "quadrupole_coupling_size_MHz": 259, "highest_NQR_line_MHz": 55.4}, "H1": {"Vzz_1e21_V_per_m2": -0.17, "asymmetry": 0.0, "Vzz_axis": "along c (towards a neighbouring Hf)", "isotope": "2H", "quadrupole_coupling_size_MHz": 0.012, "highest_NQR_line_MHz": 0.009}, "H2": {"Vzz_1e21_V_per_m2": 0.54, "asymmetry": 0.84, "Vzz_axis": "at right angles to c", "isotope": "2H", "quadrupole_coupling_size_MHz": 0.037, "highest_NQR_line_MHz": 0.036}, "H3": {"Vzz_1e21_V_per_m2": -0.06, "asymmetry": 0.45, "Vzz_axis": "at right angles to c", "isotope": "2H", "quadrupole_coupling_size_MHz": 0.0039, "highest_NQR_line_MHz": 0.0034}, "H4": {"Vzz_1e21_V_per_m2": -0.36, "asymmetry": 0.86, "Vzz_axis": "at right angles to c", "isotope": "2H", "quadrupole_coupling_size_MHz": 0.025, "highest_NQR_line_MHz": 0.024}}}, "ground_state": {"method": "r²SCAN", "program": "dft", "energy_above_hull_meV_per_atom": 0, "magnetic_order": "none"}, "notes_on_the_results": {"notes": ["In 10²¹ V/m², Vzz comes out as −5.34 (asymmetry 0.00) at Yb. That isn't given as a value, since the f shell may be partly filled, and this calculation can't be relied on for which of its orbitals are filled.", "At Hf1 and Hf2, a coarser mesh of k-points may change the gradient by up to a quarter, or by 0.04 × 10²¹ V/m² where it is small.", "Where the asymmetry is near 1, Vzz's sign and axis say little.", "The remaining notes are on the crystal's structure and ground state.", "Spin–orbit coupling takes the ground state's density of states at the Fermi level from 0.07 to 0.21 per eV per atom."]}, "run_times": {"this_property": ["r²SCAN single point with electric field gradients (10 atoms, 4,608 k-points): 28 s on 16 vCPUs (Intel Xeon).", "r²SCAN single point with electric field gradients (10 atoms, 2,352 k-points): 65 s on 4 vCPUs (Intel Xeon).", "Together these used 12 vCPU-minutes."]}}